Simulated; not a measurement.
{"formula": "CaCu2GaS4", "space_group": "I-42m", "property": "magnetic moments under pressure", "method": {"name": "r²SCAN, from cells of slightly less and more volume with the shape and atoms relaxed, at 0 K", "program": "dft", "known_error": "In our tests of r²SCAN on three strongly magnetic metals, the net moment's fall with pressure was within 12% of the measured one in two of them, but three times too small in YFe₂, and in 29 crystals whose d ln m/d ln V was 1 or more, another meta-GGA found no magnetic order in half, and typically differed by a factor of two in the rest."}, "caution": "Some of these results are doubtful; see the notes after them.", "structure": {"cell": {"a": 6.326, "c": 7.528}, "sites": [["Ca", "2a", 0, 0, 0], ["Cu", "4d", 0, 0.5, 0.25], ["Ga", "2b", 0, 0, 0.5], ["S", "8i", 0.2077, 0.2077, 0.3274]], "relaxed_in": "r²SCAN", "starting_structure": "a calculated one from the Alexandria database"}, "values": {"log_moment_slope_with_log_volume": null, "hydrostatic_bulk_modulus_GPa": 59.8}, "ground_state": {"method": "r²SCAN", "program": "dft", "energy_above_hull_meV_per_atom": 97, "magnetic_order": "antiferromagnetic", "kind_of_order_is_decided_in_this_method": false}, "notes_on_the_results": {"notes": ["With 2% less and more volume (steps of 0.02 in ln V), and the shape and atoms relaxed, in the same magnetic order, the pressure changes by +1.24 and −1.15 GPa, which is a bulk modulus of 59.8 GPa. Each 1% of volume changes a by 0.11% and c by 0.79%.", "The integral of the spin density's size, which is 0.08 μB per atom, changes by −12.41% when squeezed and by +3.71% when stretched. Those make no single slope, as where the spin state changes. The squeezed side alone gives a d ln m/d ln V of 6.21 and the stretched side 1.85, and neither counts as a result.", "Its elastic constants give a hydrostatic bulk modulus of 55.3 GPa instead, so the modulus and any slopes are rough.", "The remaining notes are on the crystal's structure and ground state.", "The magnetic order is undecided, since the lowest states are too close to rank with confidence. Only some starts reach its moments, and DFT often gives such a metal moments that the real one lacks, so this one's may not be real."]}, "run_times": {"this_property": ["r²SCAN relaxation in a fixed cell, 5 runs (16 atoms, 288 k-points, spin-polarised): from 41 s (1 step) to 61 s (4 steps) on 16 vCPUs (Intel Xeon), summing to 4.4 min."]}}